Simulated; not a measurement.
{"material": "amorphous Ti₁₈Si₉Te₇₃ oxide", "family": "optical oxide films and glasses", "design": {"base": "Te", "second": "Ti", "second_percent": 18, "third": "Si", "third_percent": 9, "fourth": null, "fourth_percent": 0}, "nominal_atomic_percent": {"O": 66.67, "Si": 3.0, "Te": 24.33, "Ti": 6.0}, "method": "One cell of this glass, which learned potentials quenched from the melt and DFT then relaxed. One cell's values scatter about the glass's. Springs kept the hot anions from pairing. So fast a quench leaves more disorder than a real glass has, and the composition may really crystallise or unmix. VASP then calculated the cells in r²SCAN+rVV10 at one k-point, without spin. A cell counts as relaxed if no force is over 0.15 eV/Å. A learned potential proposes how the ions follow a strain or a field, and directions in which it slides are pinned. That can leave one cell's modulus a fifth too high. The moduli are Voigt's averages, an upper bound. Neighbours are counted within 1.32 times the cation's usual distance to its three nearest anions, and their means are over the cations. The mean bond length averages each kind of bond's median. The formation energy is from the elements' crystals and molecules, whose runs had their own cutoff and k-meshes, with no correction. The electrons' responses are plain r²SCAN's. The spectrum is of independent electrons on a finer mesh, with the empty bands raised by HSE06's shift. Tauc's line is fitted where α is 30,000 to 200,000 per cm, and no gap is given where it ends well below the cells' lowest transitions. The index is at 633 nm, from ε∞ in a finite field, with that spectrum's dispersion.", "check_against_measurements": {"summary": "Against measurements on dense films and bulk glasses of oxides and oxynitrides, this method's mean error, and its root-mean-square error in a change, were: density 1% low and 5% (45 cases); Young's modulus 18% low and 21% (29 cases); index 1% high and 3% (34 cases); dielectric constant κ 3% low and 37% (76 cases); Tauc gap 13% low and 23% (31 cases, and 1 with no value). Over amorphous materials of all sorts, they were 1% high and 2% for 50 bond lengths, and 1% high and 13% for 53 coordination numbers. No formation energy or thermal conductivity was compared.", "properties": {"density": {"bar": "met", "least_change_taken_as_resolved": "12%"}, "Young's modulus": {"bar": "missed, with an error in a change of 21% (23% among films), against a bar of 11% and 64% for predicting no change", "least_change_taken_as_resolved": "26%"}, "refractive index": {"bar": "missed, with an error in a change of 4.1% among films, against a bar of 3.5% and 19% for predicting no change", "least_change_taken_as_resolved": "7%"}, "dielectric constant κ": {"bar": "missed, with an error in a change of 37% (45% among films), against a bar of 15% and 90% for predicting no change", "least_change_taken_as_resolved": "57%"}, "Tauc gap": {"bar": "missed, with an error in a change of 23%, against a bar of 9% and 39% for predicting no change", "least_change_taken_as_resolved": "26%"}, "mean bond length": {"bar": "missed, with an error in a change of 2.7% among films, against a bar of 2% and 22% for predicting no change", "least_change_taken_as_resolved": "4%"}, "mean coordination number": {"bar": "missed, with an error in a change of 13% (15% among films), against a bar of 10% and 69% for predicting no change", "least_change_taken_as_resolved": "17%"}}}, "atoms_in_the_cell": {"O": 68, "Si": 3, "Te": 25, "Ti": 6}, "density_g_per_cm3": 4.971, "youngs_modulus_gpa": 46.196, "mean_coordination": 4.176, "mean_bond_length_angstrom": 1.921, "formation_energy_ev_per_atom": -1.621, "static_dielectric_constant": 24.157, "refractive_index": 2.158, "tauc_gap_ev": 3.388, "bulk_modulus_gpa": 32.552, "shear_modulus_gpa": 18.281, "electronic_dielectric_constant": 4.385, "hse06_gap_between_levels_at_gamma_ev": 3.635, "failures": [], "structure_from_the_learned_potential": {"cubic_cell_side_angstrom": 11.383, "positions_angstrom": {"O": [[3.558, 4.347, 6.919], [10.842, 8.667, 9.104], [1.347, 10.173, 7.668], [4.024, 5.629, 0.708], [5.641, 7.924, 0.825], [8.779, 8.285, 7.366], [9.286, 0.725, 9.803], [10.235, 11.127, 7.399], [8.295, 9.565, 9.684], [4.439, 7.06, 9.767], [3.6, 0.021, 7.776], [2.711, 2.563, 9.243], [4.404, 9.732, 9.948], [6.143, 9.326, 7.626], [7.785, 3.728, 4.794], [2.161, 11.021, 10.224], [0.013, 2.873, 4.616], [1.35, 5.989, 1.095], [9.338, 1.969, 3.146], [9.748, 5.927, 8.727], [5.681, 6.939, 6.384], [3.322, 2.259, 0.524], [2.84, 6.533, 5.469], [6.47, 0.31, 6.241], [10.812, 7.976, 2.605], [5.594, 4.293, 3.404], [0.664, 1.995, 10.948], [5.055, 7.186, 3.496], [2.816, 8.275, 0.333], [9.424, 4.649, 3.152], [6.267, 0.836, 1.778], [0.929, 7.478, 7.114], [9.577, 9.137, 0.715], [5.927, 3.253, 6.446], [9.882, 4.533, 6.327], [9.799, 7.502, 4.979], [2.264, 2.234, 3.204], [6.827, 1.543, 4.11], [1.977, 8.942, 3.13], [8.928, 0.686, 1.116], [7.508, 6.924, 9.556], [7.464, 6.287, 4.051], [7.709, 1.757, 7.866], [3.61, 8.77, 7.319], [0.04, 10.711, 2.309], [11.228, 2.365, 7.576], [3.779, 0.18, 2.29], [0.641, 4.38, 9.454], [2.863, 10.357, 5.411], [9.664, 3.124, 0.469], [6.909, 5.962, 1.708], [7.453, 2.407, 10.452], [9.353, 3.397, 8.996], [6.044, 0.187, 9.16], [0.988, 4.852, 6.825], [5.726, 9.651, 2.854], [8.076, 4.863, 10.884], [0.35, 5.74, 3.625], [10.998, 10.852, 11.08], [5.362, 4.367, 9.141], [7.303, 3.369, 1.595], [0.164, 9.837, 4.865], [0.29, 3.612, 1.929], [9.21, 1.862, 5.735], [7.298, 8.624, 5.163], [3.195, 5.225, 3.222], [2.092, 1.742, 5.947], [7.233, 10.219, 0.59]], "Si": [[8.502, 2.007, 9.248], [2.836, 10.164, 6.997], [8.067, 3.38, 0.206]], "Te": [[1.927, 3.489, 10.653], [8.115, 7.009, 5.811], [7.876, 0.529, 2.896], [11.151, 9.065, 7.256], [10.579, 1.881, 1.617], [8.031, 5.12, 8.96], [0.249, 7.649, 4.314], [1.873, 3.222, 4.9], [1.607, 10.635, 3.865], [4.577, 5.538, 4.555], [3.951, 2.078, 2.27], [7.257, 10.927, 7.809], [0.488, 0.456, 9.73], [2.911, 6.728, 1.866], [0.046, 9.242, 1.139], [6.766, 7.704, 2.605], [5.625, 6.286, 11.182], [5.384, 10.545, 1.252], [10.888, 5.343, 1.948], [3.068, 8.367, 9.866], [10.922, 1.058, 6.215], [4.65, 3.17, 7.939], [5.359, 8.74, 5.998], [2.368, 6.106, 7.243], [4.094, 0.239, 9.61]], "Ti": [[9.624, 3.654, 4.814], [7.336, 4.533, 3.069], [7.188, 2.075, 5.875], [9.004, 8.023, 9.098], [10.947, 4.206, 7.953], [8.801, 10.591, 11.153]]}}, "structure_relaxed_by_dft": {"cubic_cell_side_angstrom": 11.581, "positions_angstrom": {"O": [[3.606, 4.427, 6.873], [11.021, 8.807, 9.223], [1.37, 10.239, 7.831], [4.138, 5.764, 0.724], [5.786, 8.065, 0.865], [8.929, 8.402, 7.483], [9.344, 0.773, 10.018], [10.403, 11.292, 7.547], [8.479, 9.818, 9.843], [4.671, 7.257, 10.028], [3.562, 11.56, 7.95], [2.696, 2.383, 9.398], [4.403, 9.927, 10.159], [6.261, 9.556, 7.713], [7.971, 3.77, 4.848], [2.135, 11.196, 10.402], [0.015, 2.91, 4.644], [1.42, 5.947, 1.118], [9.53, 2.014, 3.201], [10.036, 5.869, 8.792], [5.678, 7.142, 6.464], [3.312, 2.263, 0.568], [2.808, 6.615, 5.524], [6.606, 0.382, 6.372], [10.947, 8.169, 2.646], [5.723, 4.395, 3.575], [0.641, 1.984, 11.117], [5.135, 7.349, 3.527], [2.836, 8.33, 0.301], [9.64, 4.755, 3.25], [6.495, 0.878, 1.893], [0.962, 7.583, 7.248], [9.7, 9.399, 0.749], [6.046, 3.277, 6.504], [10.087, 4.478, 6.402], [9.901, 7.609, 5.007], [2.318, 2.225, 3.259], [7.069, 1.55, 4.22], [1.911, 9.022, 3.289], [9.15, 0.703, 1.201], [7.923, 7.051, 9.852], [7.557, 6.397, 4.121], [7.833, 1.828, 8.045], [3.713, 8.956, 7.383], [0.06, 10.882, 2.336], [11.36, 2.362, 7.71], [3.975, 0.263, 2.343], [0.712, 4.298, 9.508], [2.806, 10.545, 5.542], [9.858, 3.136, 0.533], [6.943, 6.076, 1.772], [7.616, 2.55, 10.687], [9.523, 3.441, 9.176], [6.001, 0.264, 9.224], [0.962, 4.949, 6.928], [5.912, 9.871, 2.84], [8.386, 4.967, 11.157], [0.398, 5.939, 3.623], [11.16, 11.058, 11.254], [5.333, 4.36, 9.152], [7.51, 3.51, 1.674], [0.119, 10.072, 4.949], [0.266, 3.658, 2.026], [9.374, 1.851, 5.826], [7.392, 8.762, 5.247], [3.323, 5.336, 3.234], [2.115, 1.821, 6.021], [7.366, 10.539, 0.507]], "Si": [[8.614, 2.089, 9.445], [2.848, 10.316, 7.127], [8.272, 3.477, 0.271]], "Te": [[1.931, 3.428, 10.729], [8.244, 7.185, 5.869], [8.088, 0.548, 2.996], [11.403, 9.139, 7.388], [10.767, 1.908, 1.676], [8.313, 5.237, 9.243], [0.171, 7.814, 4.343], [1.866, 3.243, 4.926], [1.596, 10.753, 3.961], [4.638, 5.708, 4.602], [3.979, 2.158, 2.288], [7.295, 11.203, 7.974], [0.486, 0.438, 9.92], [2.918, 6.784, 1.858], [11.535, 9.432, 1.171], [6.836, 7.825, 2.669], [5.763, 6.413, 11.488], [5.56, 10.85, 1.306], [11.089, 5.382, 2.023], [3.207, 8.444, 10.064], [11.046, 1.033, 6.395], [4.672, 3.215, 7.903], [5.423, 8.945, 6.125], [2.382, 6.158, 7.289], [4.054, 0.225, 9.773]], "Ti": [[9.827, 3.641, 4.866], [7.456, 4.629, 3.194], [7.352, 2.121, 5.998], [9.156, 8.304, 9.237], [11.115, 4.237, 8.041], [8.951, 10.872, 11.336]]}}, "run_times": ["melt and quench on the learned potential PET-MAD-S 1.6 (with VASP's single points, to correct its pressure), 6 runs (99 to 102 atoms): 4,023 to 10,634 s each on 4 vCPUs (AMD EPYC, Intel Xeon).", "r²SCAN+rVV10 relaxation in VASP, 6 runs (99 to 102 atoms): 638 to 6,025 s each on 16 vCPUs (AMD EPYC, Intel Xeon).", "r²SCAN response to a field in VASP, 4 runs (99 to 102 atoms): 1,333 to 1,956 s each on 16 vCPUs (AMD EPYC, Intel Xeon).", "r²SCAN+rVV10 force constants in VASP, 4 runs (99 to 102 atoms): 480 to 849 s each on 16 vCPUs (AMD EPYC, Intel Xeon).", "r²SCAN+rVV10 elastic constants in VASP, 6 runs (99 to 102 atoms): 716 to 1,315 s each on 16 vCPUs (AMD EPYC, Intel Xeon).", "HSE06 levels in VASP, 4 runs (99 to 102 atoms): 132 to 246 s each on 16 vCPUs (AMD EPYC, Intel Xeon).", "r²SCAN optical spectrum in VASP, 4 runs (99 to 102 atoms): 394 to 888 s each on 16 vCPUs (AMD EPYC, Intel Xeon)."]}